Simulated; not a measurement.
{"formula": "NH4(C2HO4)(C2H2O4)·2H2O", "space_group": "P-1", "property": "Bader charges", "method": {"name": "r²SCAN+rVV10, with Bader's analysis of the density", "program": "our DFT code", "known_error": "In our tests on over 100 crystals, our DFT code's and VASP's mean charges of an element differed by 0.01 e in the median, and by about 0.3 e at most, in perchlorates, where our DFT code's match a calculation with all the electrons."}, "notes": ["Sites are numbered by element in the order of the structure's list, and are given only where an element's atoms differ by 0.05 e or more.", "A Bader charge is not an oxidation state: in a salt it's usually smaller, and in an alloy it also counts how the atoms share the space.", "Our own script averages the atoms' charges, and gives any maximum of the density on a bond between two like atoms of a non-metal or metalloid to those atoms.", "The remaining notes are on the crystal's structure and ground state.", "In a crystal of molecules, the gap in r²SCAN+rVV10 was typically 35 to 45% narrower than by G₀W₀ in our tests."], "values": {"mean_charges_e": {"C": 1.75, "H": 0.6, "O": -1.25, "N": -1.18}, "charges_of_unlike_sites_e": {"C1": 1.75, "C2": 1.76, "C3": 1.78, "C4": 1.72, "H1": 0.67, "H2": 0.66, "H3": 0.65, "H4": 0.49, "H5": 0.65, "H6": 0.51, "H7": 0.51, "H8": 0.64, "H9": 0.68, "H10": 0.64, "H11": 0.51}, "mean_basin_volumes_Å3": {"C": 4.6, "H": 1.8, "O": 16.3, "N": 15.1}}, "structure": {"cell": {"a": 6.034, "b": 7.142, "c": 10.324, "alpha": 95.76, "beta": 99.48, "gamma": 94.74}, "sites": [["C", "2i", 0.0042, 0.0484, 0.4368], ["C", "2i", 0.0832, 0.5097, 0.5659], ["C", "2i", 0.2273, 0.9297, 0.9579], ["C", "2i", 0.2514, 0.8211, 0.0813], ["H", "2i", 0.1315, 0.4251, 0.7464], ["H", "2i", 0.1656, 0.93, 0.7403], ["H", "2i", 0.2366, 0.5129, 0.9267], ["H", "2i", 0.2339, 0.2925, 0.2816], ["H", "2i", 0.2651, 0.2974, 0.8886], ["H", "2i", 0.2932, 0.4693, 0.1913], ["H", "2i", 0.3314, 0.2445, 0.1417], ["H", "2i", 0.3542, 0.6981, 0.4381], ["H", "2i", 0.3585, 0.8506, 0.2725], ["H", "2i", 0.4087, 0.2017, 0.5707], ["H", "2i", 0.5002, 0.3671, 0.2768], ["O", "2i", 0.0074, 0.4204, 0.654], ["O", "2i", 0.1667, 0.0063, 0.6552], ["O", "2i", 0.1623, 0.1655, 0.4314], ["O", "2i", 0.1749, 0.8278, 0.8487], ["O", "2i", 0.2124, 0.6484, 0.0701], ["O", "2i", 0.2622, 0.1059, 0.9769], ["O", "2i", 0.2664, 0.6044, 0.5784], ["O", "2i", 0.2757, 0.4229, 0.8571], ["O", "2i", 0.3155, 0.9292, 0.1918], ["O", "2i", 0.4456, 0.7475, 0.3768], ["N", "2i", 0.3394, 0.3439, 0.2225]], "relaxed_in": "r²SCAN+rVV10", "starting_structure": "a measured one from the Crystallography Open Database"}, "ground_state": {"method": "r²SCAN+rVV10", "program": "our DFT code", "energy_above_hull_meV_per_atom": 48, "magnetic_order": "none"}, "notes_on_the_results": {"notes": ["The remaining notes are on the crystal's structure and ground state.", "Its volume ends 7% smaller than in the measured structure from which it began. The calculation leaves out thermal and zero-point expansion."]}, "run_times": {"this_property": ["Our DFT code, r²SCAN+rVV10 single point with Bader charges (52 atoms, 96 k-points): 34 s on 16 vCPUs (AMD EPYC)."]}}